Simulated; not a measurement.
{"formula": "RuSbO4", "space_group": "P2/c", "property": "effective masses", "method": {"name": "r²SCAN without spin–orbit coupling or phonons, as the bare bands' conductivity masses, averaged over each edge's carriers at 300 K", "program": "The DFT code and BoltzTraP2 26.3.1"}, "notes": ["A carrier's mass is the harmonic mean over directions.", "The distance to the next band is the least at one k-point, among the states within 0.1 eV of the edge.", "The masses are averaged over magnetic domains.", "Spin–orbit coupling on its heavy atoms can change the masses markedly.", "The moments are held in their order, which a real crystal may have lost at 300 K. Another order, even of nearly the same energy, can halve or double a heavy mass.", "The remaining notes are on the crystal's structure and ground state.", "The magnetic orders were compared without spin–orbit coupling, which is strong on Ru, and can change which is lowest.", "r²SCAN can choose the wrong magnetic order, or give one to a crystal that really has none."], "caution": "Some of these results are doubtful; see the notes after them.", "values": {"electron_mass_mₑ": 4.1, "electron_masses_by_direction_mₑ": {"at 3° from [10−1]": 2.0, "along b": 6.3, "at 10° from [101]": 12}, "electron_density_of_states_mass_mₑ": 4.1, "effective_density_of_conduction_states_at_300_K_per_cm3": 2.1e+20, "distance_to_the_next_conduction_band_of_its_spin_eV": 0.06, "hole_mass_mₑ": 2.2, "hole_masses_by_direction_mₑ": {"along b": 1.2, "along [10−1]": 2.4, "at 7° from [101]": 9.2}, "hole_density_of_states_mass_mₑ": 3.5, "effective_density_of_valence_states_at_300_K_per_cm3": 1.6e+20, "distance_to_the_next_valence_band_of_its_spin_eV": 0.28}, "structure": {"cell": {"a": 4.596, "b": 5.641, "c": 5.171, "beta": 90.18}, "sites": [["Ru", "2e", 0, 0.1438, 0.25], ["Sb", "2f", 0.5, 0.6599, 0.25], ["O", "4g", 0.2404, 0.1082, 0.5815], ["O", "4g", 0.2718, 0.3903, 0.0771]], "relaxed_in": "r²SCAN", "starting_structure": "a calculated one from the Open Quantum Materials Database"}, "ground_state": {"method": "r²SCAN", "program": "dft", "energy_above_hull_meV_per_atom": 79, "magnetic_order": "antiferromagnetic"}, "notes_on_the_results": {"notes": ["The gap of these bands, 0.37 eV, is well under HSE06's, 1.72, but HSE06 can overstate the gaps of such compounds, so either may be the nearer.", "The real crystal may be a metal, without these band edges.", "The magnetic cell is twice as large as the crystal's primitive cell. That folds the bands, so the next band can be the same one, brought from another wavevector.", "The remaining notes are on the crystal's structure and ground state.", "The crystal lies 79 meV per atom above another structure of this formula, one from Alexandria in space group I4_1md.", "In its magnetic order, a distortion strains the crystal by up to 1.0% and shifts atoms by up to 0.03 Å, which is averaged out in the structure that is given.", "Without a U, the gap in r²SCAN of a compound with moments on an open d shell can be several times too narrow."], "on_the_method": {"known_error": "We have no test on magnets or on bands as narrow as its electrons', whose masses depend strongly on the functional, and whose real carriers often hop as small polarons."}}, "run_times": {"this_property": ["r²SCAN single point with band energies, 6 runs (24 atoms, 192 k-points, spin-polarised): from 24 s (bands at 101 k-points) to 2.3 min (bands at 272 k-points) on 16 vCPUs, summing to 7.8 min.", "BoltzTraP2, band interpolation and Boltzmann transport (24 atoms, 14 bands, 637 irreducible k-points): 13 s on 4 vCPUs (AMD EPYC).", "Together these used 2.1 vCPU-hours."]}}